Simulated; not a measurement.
{"formula": "Zn2In2S5", "space_group": "R3m", "property": "relaxed structure and ground state", "method": {"name": "optB86b-vdW", "program": "VASP 6.6.1", "in_general": "The crystal is relaxed with density functional theory in VASP, a plane-wave PAW code, using optB86b-vdW, a nonlocal van der Waals functional, with spin. DFT starts from a learned potential's guess (PET-MAD or PET-OMat) where that lies near the starting structure, and from the starting structure too where the guess goes far. A few collinear magnetic orders are tried wherever a moment survives, and the relaxation keeps the starting symmetry unless such an order lowers it. All this is at 0 K, for perfectly ordered crystals, without zero-point energy, spin–orbit coupling or a Hubbard U. VASP gives the energies, forces and stresses, and our own optimiser moves the atoms and the cell, with the stress corrected for the finite cutoff."}, "values": {"volume_Å3_per_atom": 22.12, "density_g_per_cm3": 4.34, "formation_energy_eV_per_atom": -0.645, "band_gap_eV": 0.07, "least_direct_gap_eV": 0.07, "magnetic_order": "none"}, "structure": {"cell": {"a": 3.882, "c": 45.773}, "sites": [["Zn", "3a", 0, 0, 0], ["Zn", "3a", 0, 0, 0.1692], ["In", "3a", 0, 0, 0.407], ["In", "3a", 0, 0, 0.5851], ["S", "3a", 0, 0, 0.0968], ["S", "3a", 0, 0, 0.2232], ["S", "3a", 0, 0, 0.3521], ["S", "3a", 0, 0, 0.4883], ["S", "3a", 0, 0, 0.9509]], "relaxed_in": "optB86b-vdW", "starting_structure": "a calculated one from the Materials Project", "before_relaxation": {"space_group": "R3m", "cell": {"a": 3.922, "c": 46.897}, "sites": [["Zn", "3a", 0, 0, 0], ["Zn", "3a", 0, 0, 0.1711], ["In", "3a", 0, 0, 0.4051], ["In", "3a", 0, 0, 0.5868], ["S", "3a", 0, 0, 0.094], ["S", "3a", 0, 0, 0.2259], ["S", "3a", 0, 0, 0.3517], ["S", "3a", 0, 0, 0.4911], ["S", "3a", 0, 0, 0.9521]]}}, "notes_on_the_results": {"notes": ["Relaxed Zn₂In₂S₅: space group R3m, 9 atoms in the primitive cell, 22.12 Å³ per atom, 4.34 g/cm³", "Neighbours: Zn1 and Zn2 have 4 S at 2.25 to 2.47 Å [ZnS₄ tetrahedron, angles 106 to 113°]. In1 has 4 S (3 at 2.48 and 1 at 2.51 Å) [InS₄ tetrahedron, angles 103 to 115°]. In2 has 6 S (3 at 2.59 and 3 at 2.69 Å) [InS₆ octahedron, angles 85 to 97°]. S1 has 3 In at 2.48 Å. S2 and S5 have 1 Zn at 2.25 to 2.47 Å and 3 In at 2.59 to 2.69 Å. S3 has 3 Zn at 2.40 Å and 1 In at 2.51 Å. S4 has 3 Zn at 2.33 Å. The shortest Zn–Zn distance is 3.88 Å and In–In 3.88 Å.", "The strongest bonds, judged by their lengths, form layers, and the shortest contact between those is Zn–S at 3.31 Å.", "Formation energy: −0.645 eV per atom, from hcp Zn (space group P6_3/mmc), tetragonal In (space group I4/mmm) and orthorhombic S₈ (space group Fddd).", "Magnetism: no moments. No lower state came from starting with parallel spins.", "Band gap (optB86b-vdW): 0.07 eV, direct, at Γ. The valence bands are as high at the zone-boundary point k = (0, 0, 1.5), to within 0.01 eV. Here k is in the reciprocal axes of the conventional cell."]}, "run_times": {"this_calculation": ["VASP, optB86b-vdW single point, 3 runs (9 atoms, light settings): from 39 s (128 k-points) to 96 s (128 k-points, spin-polarised) on 16 vCPUs (AMD EPYC), summing to 3.1 min.", "The learned potential PET-OMat, finite-difference Hessian to precondition DFT's relaxation, 2 runs (9 atoms): 10 s each on 4 vCPUs (AMD EPYC).", "VASP, optB86b-vdW relaxation, 2 runs (9 atoms): 5.2 min (256 k-points, 3 steps) and 5.3 min (121 k-points, 4 steps) on 16 vCPUs.", "VASP, optB86b-vdW single point with band energies (9 atoms, 256 k-points, bands at 101 k-points): 3.6 min on 16 vCPUs (Intel Xeon).", "Together these used 4.6 vCPU-hours."]}}